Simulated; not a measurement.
{"formula": "CdGa2Se4", "space_group": "I-4", "property": "surface energy and band edges", "of": {"face": "(1 0 2)", "terminations": ["CdGa2Se2.5 (out of CdGa2Se3), with Se at 0.23 Å beneath it as cut", "0.5 Se (out of CdGa2Se3), with Se at 1.61 Å beneath it as cut"]}, "method": {"name": "r²SCAN+rVV10 on a slab", "program": "dft"}, "notes": ["The cut shares one plane's atoms unevenly between the two sides, and a face that ends in a whole plane can have very different values.", "The cut breaks 4.4 Ga–Se (2.41 to 2.42 Å) and 2.8 Cd–Se (2.64 Å) bonds per nm², for the two new faces together.", "The slab's two sides differ, so its energy and stress are their means, and any pair of numbers is in the order of the terminations.", "The slab is bare and stoichiometric. A learned potential (PET-OMat) chose its cut.", "The remaining notes are on the crystal's structure and ground state.", "The gap in r²SCAN+rVV10 is typically 20 to 30% too narrow, by our tests."], "caution": "Some of these results are doubtful; see the notes after them.", "structure": {"cell": {"a": 5.764, "c": 10.745}, "sites": [["Cd", "2a", 0, 0, 0], ["Ga", "2b", 0, 0, 0.5], ["Ga", "2c", 0, 0.5, 0.25], ["Se", "8g", 0.2399, 0.2251, 0.3611]], "relaxed_in": "r²SCAN+rVV10", "starting_structure": "a measured one from the Crystallography Open Database", "slab": {"atoms": 126, "thickness_A": 17.7, "surface_cell": {"a": 5.76, "b": 31.52, "gamma": 90.0}}}, "values": {"mean_surface_energy_J_per_m2": null, "ionisation_energy_eV": null, "electron_affinity_eV": null}, "ground_state": {"method": "r²SCAN+rVV10", "program": "dft", "energy_above_hull_meV_per_atom": 0, "magnetic_order": "none"}, "notes_on_the_results": {"notes": ["As cut, the slab has an electric field inside, from a polar cut or from charge that passes between its sides, and it wasn't relaxed. Another termination of this face needn't have one. Such a field tilts a slab's levels, and makes its energy depend on its thickness. So its figures are unreliable, and none is given as a value.", "The remaining notes are on the crystal's structure and ground state.", "Only estimates put some other structures of this formula higher, so one may still be lower. They rest partly on a stored DFT result in the DFT code's r²SCAN+D4, shifted by a fit to the scale of the DFT code's r²SCAN+rVV10, and partly on a structure that a learned potential relaxed, and DFT didn't."], "on_the_method": {"known_error": "None applies, since it gives no value."}}, "run_times": {"this_property": ["The learned potential PET-OMat, first guess at the structure, which DFT may not use (7 atoms): 10 s on 4 vCPUs (Intel Xeon).", "The learned potential PET-OMat, screening and relaxations of candidate slabs, 6 runs (at most 128 atoms): from 60 s (1 face) to 3.5 min (13 faces) on 16 vCPUs, summing to 9.6 min.", "r²SCAN+rVV10 single point, 17 runs: from 10 s (7 atoms, 64 k-points) to 15 min (63 atoms, 8 k-points, cell with vacuum) on 4 vCPUs, summing to 35 min.", "r²SCAN+rVV10 single point, 19 runs: from 20 s (7 atoms, 1,296 k-points) to 7.9 min (84 atoms, 35 k-points, cell with vacuum) on 16 vCPUs, summing to 42 min.", "r²SCAN+rVV10 single point, 2 runs: 6 s (14 atoms, 660 k-points) and 18 s (126 atoms, 20 k-points, cell with vacuum) on one H100 GPU.", "r²SCAN+rVV10 relaxation in a fixed cell, 6 runs (cell with vacuum): from 60 s (63 atoms, 6 k-points, 7 steps) to 3.1 min (84 atoms, 4 k-points, 6 steps) on 16 vCPUs, summing to 9.5 min.", "r²SCAN+rVV10 single point with band energies, 3 runs (cell with vacuum): from 1.7 min (42 atoms, 8 k-points, bands at 18 k-points) to 9.5 min (84 atoms, 6 k-points, bands at 17 k-points) on 16 vCPUs, summing to 15 min.", "r²SCAN+rVV10 single point with band energies (7 atoms, 4×4×4 k-mesh, bands at 1 k-point): 5 s on 4 vCPUs (Intel Xeon 6975P-C).", "HSE06 single point (7 atoms, 4×4×4 k-mesh): 20 s on 16 vCPUs (AMD EPYC).", "HSE06 single point, 3 runs (cell with vacuum): from 2.1 min (28 atoms, 6 k-points) to 2.5 min (56 atoms, 2 k-points) on 16 vCPUs (Intel Xeon), summing to 6.9 min.", "Together these used 25 vCPU-hours and 24 s of an H100.", "These runs were for 9 cuts of its faces together."]}}